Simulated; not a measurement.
{"formula": "HfSb2", "space_group": "P4/nmm", "property": "relaxed structure and formation energy", "method": {"name": "r²SCAN", "program": "dft", "known_error": "On compounds other than oxides and halides in our tests, it missed measured formation enthalpies by 0.06 eV per atom and volumes by 1.6% on average. Its competing phases and elements may have used one too. Put on one zero, their energies agreed within 0.13 meV per atom in nine of ten, but about one magnetic run in fifty ended in another state."}, "notes": ["A learned potential took the relaxation's first steps, and DFT finished it. No distortion of lower symmetry was looked for, except any that an order of spins or orbitals brings, so the crystal may be unstable against one.", "The values with spin–orbit coupling rest on a further run, with no atom moved. All the others leave it out.", "The hull is built from a list of measured and predicted phases of these elements, in the same method. Most of those were relaxed by a learned potential and then loosely by DFT, which in a few left the potential's cell as it was.", "In our tests the cohesive energies of 22 transition metals missed by 0.4 eV per atom on average, and a compound carries its elements' errors in proportion.", "The states at the Fermi level are averaged over about 0.1 eV.", "A label such as Sb1 counts that element's sites, in the structure's order.", "The formation energy is relative to hcp Hf and rhombohedral Sb.", "A real form can lie above another if it is made at high pressure or temperature. DFT can also misrank two forms, as r²SCAN puts rutile above anatase, and hcp Co above bcc."], "values": {"formation_energy_eV_per_atom": -0.401, "energy_above_hull_meV_per_atom": 69, "cohesive_energy_eV_per_atom": 4.22, "band_gap_eV": 0.0, "states_at_fermi_level_per_eV_per_atom": 0.37, "unenhanced_sommerfeld_coefficient_mJ_per_K2_per_mol_of_atoms": 0.88, "density_g_per_cm3": 9.65, "volume_Å3_per_atom": 24.21, "magnetic_order": "none", "formation_energy_with_spin_orbit_eV_per_atom": -0.401, "band_gap_with_spin_orbit_eV": 0.0, "states_at_fermi_level_with_spin_orbit_per_eV_per_atom": 0.36, "dimensions_of_bonding": 3, "is_polar": false, "nearest_neighbours_Å": {"Sb–Sb": 2.91, "Hf–Sb": 3.0}, "neighbours": {"Hf": "9 Sb (1 at 3.00, 4 at 3.07 and 4 at 3.08 Å)", "Sb1": "4 Sb at 2.91 Å and 4 Hf at 3.07 Å", "Sb2": "5 Hf (1 at 3.00 and 4 at 3.08 Å)"}, "lowest_mixture_of_other_formulas": [{"formula": "Hf5Sb9", "space_group": "P4/n", "share_of_atoms": 0.933, "formation_energy_eV_per_atom": -0.498, "structure_is_from": "the Materials Project"}, {"formula": "Sb", "share_of_atoms": 0.067}], "energy_above_that_mixture_meV_per_atom": 63}, "measured": ["Measured on HfSb2 (Pnnm): volume 24.00 Å³/atom (diffraction)."], "structure": {"origin_choice": 2, "cell": {"a": 4.122, "c": 8.552}, "sites": [["Hf", "2c", 0.25, 0.25, 0.2654], ["Sb", "2a", 0.75, 0.25, 0], ["Sb", "2c", 0.25, 0.25, 0.6167]], "relaxed_in": "r²SCAN", "before_relaxation": {"source": "a calculated one from the Materials Project", "space_group": "P4/nmm", "origin_choice": 2, "cell": {"a": 4.123, "c": 8.534}, "sites": [["Hf", "2c", 0.25, 0.25, 0.2653], ["Sb", "2a", 0.75, 0.25, 0], ["Sb", "2c", 0.25, 0.25, 0.6181]]}}, "notes_on_the_results": {"notes": ["The crystal lies 69 meV per atom above another structure of this formula, a measured one (COD 1540270) in space group Pnnm. That structure has a formation energy of −0.470 eV per atom and 24.3 Å³ per atom, and is listed with 24 atoms in its primitive cell. On its own mesh of k-points, that structure's gap is zero in r²SCAN.", "The relaxed crystal is itself among the listed phases, one from the Materials Project, and the Materials Project or the COD lists a sample in its space group.", "No lower state came from starting with parallel spins."]}, "run_times": {"relaxation_and_ground_state": ["r²SCAN single point, 5 runs (6 atoms): from 7 s (216 k-points, light settings) to 13 s (576 k-points) on 4 vCPUs (AMD EPYC), summing to 47 s.", "r²SCAN relaxation (6 atoms, 294 k-points, 4 steps): 14 s on 4 vCPUs (AMD EPYC).", "r²SCAN relaxation (6 atoms, 576 k-points, 4 steps): 9 s on 16 vCPUs (AMD EPYC).", "r²SCAN single point with band energies (6 atoms, 294 k-points, bands at 160 k-points): 9 s on 4 vCPUs (AMD EPYC).", "r²SCAN single point with density of states (6 atoms, 128 k-points, 1,024-point k-mesh for the density of states): 9 s on 4 vCPUs (AMD EPYC).", "r²SCAN+SOC single point with density of states (6 atoms, 128 k-points, 1,024-point k-mesh for the density of states): 10 s on 16 vCPUs (AMD EPYC).", "Together these used 10 vCPU-minutes."]}}